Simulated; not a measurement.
{"formula": "BaLaCuO3", "space_group": "Cmcm", "property": "Seebeck coefficient against doping and temperature", "of": {"carriers": "holes"}, "method": {"name": "Boltzmann equation at a constant relaxation time, on HSE06's bands with spin–orbit coupling, as our own script fitted them to its levels and r²SCAN's", "program": "The DFT code and BoltzTraP2 26.3.1", "known_error": "In our only tests with gaps over 1 eV in r²SCAN, on three oxides and TiCoSb, whose gaps reach 2.2 eV, it fell short of all 14 measured coefficients, typically by a third."}, "notes": ["BoltzTraP2 interpolated the bands from 217 k-points that symmetry leaves distinct, and misses further points near the edges by about 1 meV.", "Each mass is that of one parabolic band with as many holes and the same conductivity or Seebeck coefficient.", "The values without an axis are for grains of all orientations side by side.", "While one sign of carrier conducts, the coefficient depends on how the relaxation time changes with energy, and not on its length. The second set of values has scattering in proportion to the density of states, which in doped crystals missed measurements by more, nearly always falling short, and sometimes had the wrong sign.", "Doping only moves the Fermi level in the static crystal's bands, which is crude at 10²¹ per cm³. Phonon drag and polarons are left out, and whether the crystal can be so doped or so heated isn't calculated.", "The remaining notes are on the crystal's structure and ground state.", "r²SCAN binds monovalent Cu in oxides too weakly against divalent Cu and the metal, by about 0.1 eV for each Cu atom in our test against measurement. So it makes Cu₂O unstable against CuO and Cu, though the real one is stable.", "r²SCAN puts Cu's and Ag's filled d levels too high, so such a compound's gap is typically 0.8 to 1.5 eV too narrow, and can close."], "caution": "Some of these results are doubtful; see the notes after them.", "values": {"net_doping_per_cm3": [1e+18, 1e+19, 1e+20, 1e+21], "seebeck_coefficient_microvolt_per_K": {"300 K": [744, 546, 347, 151], "600 K": [809, 610, 412, 216], "900 K": [848, 649, 451, 254]}, "seebeck_coefficient_with_scattering_by_density_of_states_microvolt_per_K": {"300 K": [712, 514, 317, 124], "600 K": [778, 579, 381, 185], "900 K": [822, 623, 425, 229]}, "seebeck_coefficient_by_axis_microvolt_per_K": {"a": {"300 K": [753, 554, 356, 162], "600 K": [836, 638, 440, 246], "900 K": [879, 681, 483, 286]}, "b": {"300 K": [709, 510, 312, 113], "600 K": [789, 591, 394, 203], "900 K": [864, 666, 468, 278]}, "c": {"300 K": [746, 548, 349, 152], "600 K": [801, 603, 404, 206], "900 K": [833, 635, 436, 238]}}, "conductivity_over_relaxation_time_1e18_per_ohm_m_s": {"300 K": [0.0075, 0.075, 0.75, 6.9], "600 K": [0.0055, 0.055, 0.55, 5.1], "900 K": [0.0043, 0.043, 0.43, 4.1]}, "conductivity_over_relaxation_time_by_axis_1e18_per_ohm_m_s": {"a": {"300 K": [0.0045, 0.045, 0.45, 4.2], "600 K": [0.0038, 0.038, 0.38, 3.7], "900 K": [0.0035, 0.035, 0.35, 3.4]}, "b": {"300 K": [0.002, 0.02, 0.2, 1.6], "600 K": [0.0011, 0.011, 0.11, 0.99], "900 K": [0.00089, 0.0089, 0.088, 0.83]}, "c": {"300 K": [0.016, 0.16, 1.6, 15], "600 K": [0.012, 0.12, 1.1, 11], "900 K": [0.0085, 0.085, 0.85, 8.0]}}, "fermi_level_below_the_valence_band_top_eV": {"300 K": [-0.17, -0.11, -0.05, 0.03], "600 K": [-0.39, -0.27, -0.15, -0.02], "900 K": [-0.63, -0.45, -0.27, -0.08]}, "conductivity_mass_in_electron_masses": {"300 K": [3.7, 3.7, 3.8, 4.1], "600 K": [5.1, 5.1, 5.1, 5.5], "900 K": [6.6, 6.6, 6.6, 6.9]}, "seebeck_mass_in_electron_masses": {"300 K": [7.0, 7.0, 6.9, 6.2], "600 K": [5.7, 5.7, 5.7, 5.5], "900 K": [5.2, 5.2, 5.2, 5.0]}, "highest_power_factor_over_relaxation_time_1e10_W_per_m_K2_s": {"300 K": 16, "600 K": 24, "900 K": 26}, "doping_at_that_power_factor_per_cm3": {"300 K": 7e+20, "600 K": 1e+21, "900 K": 1e+21}, "seebeck_coefficient_at_that_power_factor_microvolt_per_K": {"300 K": 180, "600 K": 216, "900 K": 254}, "gap_of_these_bands_eV": 3.77}, "structure": {"cell": {"a": 3.969, "b": 13.533, "c": 8.491}, "sites": [["Ba", "4c", 0, 0.3051, 0.25], ["La", "4a", 0, 0, 0], ["Cu", "4c", 0, 0.6123, 0.25], ["O", "4c", 0, 0.9215, 0.25], ["O", "8f", 0, 0.3862, 0.5395]], "relaxed_in": "r²SCAN", "starting_structure": "a calculated one from the Alexandria database"}, "ground_state": {"method": "r²SCAN", "program": "dft", "energy_above_hull_meV_per_atom": 41, "magnetic_order": "none"}, "notes_on_the_results": {"notes": ["The bands are r²SCAN's, corrected by a fit to HSE06's own levels at 53 k-points. Near the edges the fit misses a point that is left out of it by about 15 meV, on average.", "The bands have a gap of 3.77 eV, against a gap of 2.60 eV in r²SCAN with spin–orbit coupling. HSE06 places f bands only roughly, so these results would be unreliable if the narrow f bands of La lay near a band edge, which this calculation doesn't tell.", "Within 0.3 eV of their top, the valence bands have maxima at Γ (one valley), at a point near k = (0.45, 0.99, 0) (2 valleys, 0.11 eV lower), at Γ (one valley, 0.11 eV lower), at a point near k = (0.47, 0.01, 0.06) (2 valleys, 0.21 eV lower) and further off at other points. Here k is in the reciprocal axes of the conventional cell. Near the valence band's top the fit misses one of HSE06's own levels by 77 meV, so a valley there may be only the fit's, and the holes' masses and coefficients may be well off. Valleys with a barrier of under 15 meV between them count as one.", "The highest power factor is sought among the dopings of 10¹⁷ to 10²¹ per cm³ that give the coefficient the carriers' own sign, and leave the Fermi level within 0.5 eV of the gap. At 600 and 900 K it is still rising at one of those limits."]}, "run_times": {"this_property": ["r²SCAN+SOC single point with band energies, 7 runs (12 atoms, 48 k-points): from 10 s (bands at 3 k-points) to 55 s (bands at 93 k-points) on 16 vCPUs (Intel Xeon), summing to 3.5 min.", "Gaussian-process model of a hybrid's correction to the bands, 4 runs: 2 to 3 s each on 4 vCPUs (AMD EPYC), summing to 9 s.", "HSE06+SOC single point with band energies, 3 runs (12 atoms, 24 k-points, light settings): from 2.1 min (bands at 12 k-points) to 5.5 min (bands at 18 k-points) on 16 vCPUs (Intel Xeon), summing to 10 min.", "BoltzTraP2, band interpolation and Boltzmann transport (12 atoms, 11 bands, 217 irreducible k-points): 8 s on 4 vCPUs (AMD EPYC).", "BoltzTraP2, band interpolation and search for valleys (12 atoms, 11 bands, 217 irreducible k-points): 4 s on 4 vCPUs (AMD EPYC).", "Together these used 3.6 vCPU-hours."]}}